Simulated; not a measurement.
{"formula": "Cr2MnC", "space_group": "Cmcm", "property": "orbital make-up of the electronic states", "method": {"name": "r²SCAN, with Löwdin's projections of the states", "program": "our DFT code", "known_error": "In our tests on 61 crystals, our DFT code and VASP agreed within 0.05 eV on a centre and 1 point on a share nine times in ten, but another choice of orbitals often changes a share by 10 to 60% of itself, and typically moves a centre by 0.1 eV, or by 0.3 for an early metal's d and 0.7 for a metal's p."}, "notes": ["Our DFT code projects the states on free atoms' orbitals, made orthogonal by Löwdin's method, and our own script averages over energy, so counts and shares are approximate.", "A shell's centre is the mean energy of the middle 80% of its filled states, over all its element's atoms, and its marks are the means around their 10% and 90% points. Its count includes its share of the bonds, so a formally empty shell has one too.", "Energies are from the Fermi level, and states are counted down to −12 eV, or −17 for Cr 3d and C 2p. A shell may have gaps between its marks, so its centre is a mean and needn't be a level. Weight in a distant band can pull a mark far out, and the centre too.", "Densities of states are of both spins, and are converged to about 5%, except beside narrow peaks and in dips. Those at the Fermi level are averaged over about 0.1 eV, so beside a steep edge they take in its tail.", "The rest of the states lies in shells that aren't named, such as most elements' outer s, or in no orbital, as between the atoms. Most metals' empty p shells aren't projected on, so their neighbours' counts and shares take in part of that weight.", "The remaining notes are on the crystal's structure and ground state.", "r²SCAN puts the magnetic metals Cr, Fe and Co too low in energy beside many of their compounds, so one that has been made can seem unstable, most of all where that element is among its competing phases.", "r²SCAN can give a metal moments that are too large, or that the real one lacks, and can choose the wrong order."], "structure": {"cell": {"a": 2.85, "b": 8.666, "c": 6.606}, "sites": [["Cr", "8f", 0, 0.1503, 0.0631], ["Mn", "4c", 0, 0.4328, 0.25], ["C", "4c", 0, 0.7502, 0.25]], "relaxed_in": "r²SCAN", "starting_structure": "a calculated one from the Alexandria database"}, "values": {"filled_shells": {"Cr 3d": {"electrons_per_atom": 5.1, "centre_eV": -2.47, "lower_mark_eV": -5.8, "upper_mark_eV": -0.5}, "Mn 3d": {"electrons_per_atom": 5.6, "centre_eV": -2.84, "lower_mark_eV": -4.9, "upper_mark_eV": -0.9}, "C 2p": {"electrons_per_atom": 3.4, "centre_eV": -5.09, "lower_mark_eV": -6.8, "upper_mark_eV": -2.1}}, "states_at_the_fermi_level_per_eV_per_atom": 0.75, "mean_states_per_eV_per_atom_in_ranges_from_the_fermi_level": {"−1.5 to 0 eV": 0.77, "−0.3 to 0 eV": 0.76, "0 to 0.3 eV": 0.49, "0 to 1.5 eV": 0.75}, "shares_at_the_fermi_level_percent": {"Cr 3d": 79, "Mn 3d": 14, "C 2p": 3, "the rest": 4}, "states_at_the_fermi_level_per_eV_per_atom_of_its_element": {"Cr 3d": 1.19, "Mn 3d": 0.42, "C 2p": 0.09}}, "ground_state": {"method": "r²SCAN", "program": "our DFT code", "energy_above_hull_meV_per_atom": 92, "magnetic_order": "antiferromagnetic"}, "notes_on_the_results": {"notes": ["Within 1.5 eV of the Fermi level the density of states, per eV and atom and averaged over about 0.1 eV, is highest (1.59) at the upper end of that range. Within 1.5 eV of the Fermi level it is lowest (0.38) at +0.25 eV."]}, "run_times": {"this_property": ["Our DFT code, r²SCAN single point with density of states (16 atoms, 288 k-points, 1,840-point k-mesh for the density of states, spin-polarised): 88 s on 16 vCPUs (AMD EPYC)."]}}